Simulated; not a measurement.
{"formula": "LuIrZn4", "space_group": "F-43m", "property": "relaxed structure and formation energy", "method": {"name": "r²SCAN", "program": "dft", "known_error": "On alloys and other crystals with few anions or none in our tests, it missed measured formation enthalpies by 0.05 eV per atom and volumes by 1.5% on average. Its competing phases and elements may have used any of our builds. Put on one zero, their energies agreed within 0.13 meV per atom in nine of ten, but about one magnetic run in fifty ended in another state."}, "notes": ["A learned potential took the relaxation's first steps, and DFT finished it. No distortion of lower symmetry was looked for, except any that an order of spins or orbitals brings, so the crystal may be unstable against one.", "The values with spin–orbit coupling rest on a further run, with no atom moved. All the others leave it out.", "The hull is built from a list of measured and predicted phases of these elements, in the same method. Most of those were relaxed by a learned potential and then loosely by DFT, which in a few left the potential's cell as it was.", "In our tests the cohesive energies of 22 transition metals missed by 0.4 eV per atom on average, and a compound carries its elements' errors in proportion.", "The formation energy is relative to hcp Lu (ferromagnetic in r²SCAN, unlike the real metal; the moments lower that metal by about 25 meV per Lu atom), fcc Ir and hcp Zn.", "Our list of phases has no other structure of this formula, so none was compared.", "In an intermetallic compound, boride, carbide or silicide of a transition metal, the gap in r²SCAN can be too wide as well as too narrow."], "structure": {"cell": {"a": 7.078}, "sites": [["Lu", "4a", 0, 0, 0], ["Ir", "4c", 0.25, 0.25, 0.25], ["Zn", "16e", 0.6241, 0.6241, 0.6241]], "relaxed_in": "r²SCAN", "before_relaxation": {"source": "a calculated one from the Alexandria database", "space_group": "F-43m", "cell": {"a": 7.16}, "sites": [["Lu", "4a", 0, 0, 0], ["Ir", "4c", 0.25, 0.25, 0.25], ["Zn", "16e", 0.6242, 0.6242, 0.6242]]}}, "values": {"formation_energy_eV_per_atom": -0.511, "energy_above_hull_meV_per_atom": 0, "cohesive_energy_eV_per_atom": 3.4, "band_gap_eV": 0.73, "gap_is_direct": false, "least_direct_gap_eV": 0.97, "density_g_per_cm3": 11.77, "volume_Å3_per_atom": 14.78, "magnetic_order": "none", "formation_energy_with_spin_orbit_eV_per_atom": -0.508, "band_gap_with_spin_orbit_eV": 0.77, "least_direct_gap_with_spin_orbit_eV": 0.92, "dimensions_of_bonding": 3, "is_polar": false, "nearest_neighbours_Å": {"Zn–Zn": 2.49, "Ir–Zn": 2.93, "Lu–Zn": 2.94}, "neighbours": {"Lu": "12 Zn at 2.94 Å and 4 Ir at 3.07 Å", "Ir": "12 Zn at 2.93 Å and 4 Lu at 3.07 Å", "Zn": "6 Zn (3 at 2.49 and 3 at 2.52 Å), 3 Ir at 2.93 Å and 3 Lu at 2.94 Å [icosahedron]"}, "lowest_mixture_of_other_formulas": [{"formula": "LuIr2Zn20", "space_group": "Fd-3m", "share_of_atoms": 0.434, "formation_energy_eV_per_atom": -0.247, "structure_is_by_analogy": true}, {"formula": "LuIrZn", "space_group": "Pnma", "share_of_atoms": 0.387, "formation_energy_eV_per_atom": -0.777, "structure_is_by_analogy": true}, {"formula": "Lu2Zn17", "space_group": "R-3m", "share_of_atoms": 0.179, "formation_energy_eV_per_atom": -0.239, "structure_is_from": "the Materials Project"}], "energy_above_that_mixture_meV_per_atom": -61}, "notes_on_the_results": {"notes": ["The relaxed crystal is itself among the listed phases, one from Alexandria.", "No moments survive from a start with parallel spins.", "The band gap is indirect, from W to X. The least direct gap lies at W."]}, "run_times": {"relaxation_and_ground_state": ["The learned potential PET-MAD, first guess at the structure, which DFT may not use (6 atoms): 15 s on 4 vCPUs (AMD EPYC).", "r²SCAN single point, 3 runs (6 atoms): from 6 s (5×5×5 k-mesh, spin-polarised) to 8 s (432 k-points) on 4 vCPUs (Intel Xeon), summing to 21 s.", "r²SCAN relaxation (6 atoms, 5×5×5 k-mesh, 5 steps): 10 s on 4 vCPUs (Intel Xeon).", "r²SCAN single point with band energies, 2 runs (6 atoms, 5×5×5 k-mesh): 5 s (bands at 6 k-points) and 9 s (bands at 30 k-points) on 4 vCPUs (Intel Xeon).", "r²SCAN+SOC single point with band energies (6 atoms, 4×4×4 k-mesh, bands at 8 k-points): 8 s on 4 vCPUs (Intel Xeon).", "Together these used 4.5 vCPU-minutes."]}}